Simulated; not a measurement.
{"formula": "Sb3O(PO4)3", "space_group": "P2_1/m", "property": "spin–orbit splittings at the band edges", "method": {"name": "r²SCAN with spin–orbit coupling", "program": "dft", "known_error": "In our tests on 11 semiconductors with no atom heavier than tellurium, r²SCAN's split-off energies were typically 5% under the measured ones (in Carrier and Wei, arXiv:cond-mat/0403409), while its gaps are usually too narrow, and its spin splittings have had only one test against measurement (Sakano et al., arXiv:1205.3005)."}, "notes": ["The bands, and so the gap, were made self-consistent with spin–orbit coupling, with no atom moved.", "The crystal has an inversion, which with time reversal keeps every level twofold, so no band's spins are split.", "Coordinates of k are in the reciprocal axes of the conventional cell.", "The remaining notes are on the crystal's structure and ground state.", "The gap in r²SCAN is typically 20 to 30% too narrow, by our tests."], "values": {"r²SCAN_gap_without_the_coupling_eV": 1.73, "r²SCAN_gap_with_the_coupling_eV": 1.72, "valence_top_at": "zone-boundary point k = (0.5, 0, 0)", "conduction_bottom_at": "zone-boundary point k = (0.5, 0, 0)", "valence_spin_splitting_meV": 0, "valence_spin_splitting_coefficient_α_eV_Å": 0, "conduction_spin_splitting_meV": 0, "conduction_spin_splitting_coefficient_α_eV_Å": 0}, "structure": {"cell": {"a": 7.891, "b": 6.607, "c": 11.384, "beta": 91.37}, "sites": [["Sb", "2a", 0, 0, 0], ["Sb", "2e", 0.2493, 0.25, 0.5248], ["Sb", "2e", 0.6582, 0.25, 0.8085], ["P", "2e", 0.2354, 0.25, 0.2244], ["P", "2e", 0.3398, 0.25, 0.8868], ["P", "2e", 0.8391, 0.25, 0.5418], ["O", "2e", 0.0195, 0.25, 0.5979], ["O", "2e", 0.0784, 0.25, 0.1388], ["O", "2e", 0.1695, 0.25, 0.3502], ["O", "2e", 0.4118, 0.25, 0.7569], ["O", "2e", 0.5195, 0.25, 0.9521], ["O", "2e", 0.7116, 0.25, 0.6443], ["O", "2e", 0.874, 0.25, 0.8898], ["O", "4f", 0.1955, 0.5634, 0.5317], ["O", "4f", 0.2409, 0.0588, 0.9107], ["O", "4f", 0.3434, 0.0608, 0.1999]], "relaxed_in": "r²SCAN", "starting_structure": "a calculated one from the Materials Project"}, "ground_state": {"method": "r²SCAN", "program": "dft", "energy_above_hull_meV_per_atom": 127, "magnetic_order": "none"}, "notes_on_the_results": {"notes": ["Without the coupling, neither edge is a threefold level that lies clear of the other bands, so no split-off energy is given."]}, "run_times": {"this_property": ["r²SCAN+SOC single point with band energies (38 atoms, 18 k-points, with a search for the band edges over many further k-points): 78 s on 16 vCPUs (Intel Xeon)."]}}